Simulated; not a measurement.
{"formula": "LuMnO3", "space_group": "P6_3cm", "property": "the elastic constants, and the bulk, shear and Young's moduli, in HSE06", "method": {"name": "small strains in HSE06, starting from the crystal as relaxed in HSE06", "program": "dft", "run_in": "HSE06", "as_run": ["The DFT code strained the relaxed crystal in HSE06. Its stresses aren't corrected for its coarse k-mesh, since we make no such correction for a magnetic insulator."], "in_general": "The crystal is relaxed in HSE06, with D3 dispersion if its ground state is in HSE06+D3 or has layers, chains or molecules, and strained slightly along each independent direction, in its magnetic order. Each cell's atoms are relaxed on a coarse k-mesh, and r²SCAN's change of stress on a fine one corrects for that, except in magnetic, correlated or nearly gapless insulators. The moduli are Hill's means at 0 K. The DFT code relaxes the crystal and each strained cell's atoms, and gives the stresses. Our own scripts combine them and fit the constants."}, "notes": ["The DFT code strained the relaxed crystal in HSE06. Its stresses aren't corrected for its coarse k-mesh, since we make no such correction for a magnetic insulator."], "values": {"bulk_modulus_in_HSE06_in_GPa": 176, "shear_modulus_in_HSE06_in_GPa": 84, "Young's_modulus_in_HSE06_in_GPa": 216}, "structure": {"cell": {"a": 6.039, "c": 11.348}, "sites": [["Lu", "2a", 0, 0, 0], ["Lu", "4b", "1/3", "2/3", 0.0454], ["Mn", "6c", 0.3336, 0, 0.2758], ["O", "2a", 0, 0, 0.301], ["O", "4b", "1/3", "2/3", 0.2548], ["O", "6c", 0.3052, 0, 0.112], ["O", "6c", 0.3612, 0, 0.4392]], "relaxed_in": "HSE06", "starting_structure": "a measured one from the Crystallography Open Database"}, "notes_on_the_results": {"notes": ["Elastic constants in GPa (atoms relaxed under strains of about 1%, x along a and y in the plane of a and b, averaged over magnetic domains): C₁₁ = 244, C₁₂ = 122, C₁₃ = 131, C₃₃ = 360, C₄₄ = 109.", "A polycrystal, by Hill's mean: bulk modulus 176 GPa, shear modulus 83.6 GPa, Young's modulus 216 GPa, Poisson's ratio 0.30."], "on_the_method": {"caveats": ["Its ground state is ferrimagnetic by opposed spins, unequal in size or number, on sites that are all alike in the starting structure."]}}, "run_times": {"this_calculation": ["HSE06 relaxation in a fixed cell for the elastic constants, 7 runs (30 atoms, 18 k-points, spin-polarised): from 2.1 min (5 steps) to 13 min (6 steps) on 32 vCPUs, summing to 30 min."]}}